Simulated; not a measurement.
{"formula": "Tl2Zn3RhF12", "space_group": "C2/m", "property": "refractive index and optical absorption", "method": {"name": "r²SCAN by independent particles, moved to HSE06's gap, without excitons, local fields, phonons or spin–orbit coupling", "program": "dft", "known_error": "Our tests don't cover a spectrum that fails its checks."}, "notes": ["Optical spectrum by independent particles, in the DFT code with r²SCAN, without excitons, local fields, phonons or spin–orbit coupling. Every transition is moved up by 1.59 eV, which makes the least direct gap 1.70 eV, as in HSE06. That is also its band gap.", "Coordinates of k are in the reciprocal axes of the conventional cell.", "The remaining notes are on the crystal's structure and ground state.", "The magnetic orders were compared without spin–orbit coupling, which is strong on Rh, and can change which is lowest.", "r²SCAN can choose the wrong magnetic order, or give one to a crystal that really has none."], "caution": "Some of these results are doubtful; see the notes after them.", "values": {"refractive_index_at_589_nm": null, "onset_of_direct_absorption_at_1_per_μm_eV": null}, "structure": {"cell": {"a": 12.601, "b": 7.316, "c": 7.549, "beta": 124.15}, "sites": [["Tl", "4i", 0.3636, 0, 0.7158], ["Zn", "2a", 0, 0, 0], ["Zn", "4e", 0.25, 0.25, 0], ["Rh", "2c", 0, 0, 0.5], ["F", "4i", 0.07, 0, 0.3262], ["F", "4i", 0.3194, 0, 0.0459], ["F", "8j", 0.1228, 0.1849, 0.6673], ["F", "8j", 0.1262, 0.196, 0.0727]], "relaxed_in": "r²SCAN", "starting_structure": "a calculated one from the Alexandria database"}, "ground_state": {"method": "r²SCAN", "program": "dft", "energy_above_hull_meV_per_atom": 51, "magnetic_order": "ferromagnetic", "kind_of_order_is_decided_in_this_method": false}, "notes_on_the_results": {"notes": ["The unshifted direct gap is under 0.15 eV. The dipoles grow as one over that gap, and a shift doesn't shrink them, so the absorption near the edge can be far too high. So none of the figures in these notes is given as a value.", "The transition across r²SCAN's least direct gap, at the zone-boundary point k = (0, 0, 0.5), is weak: its Kane energy 2|p|²/m is 0.01 eV, as a mean over polarisations. No transition at that point up to 3.0 eV higher has a mean Kane energy of 1 eV.", "Averaged over polarisations, absorption reaches 1 per μm (10⁴ cm⁻¹) at 1.70 eV, which is at the band gap of 1.70 eV, and 10 per μm at 4.90 eV. At 589 nm (2.10 eV) it is 1.9 per μm.", "Some polarisation reaches 1 per μm at 1.70 eV, and at 2.10 eV all of them do, a spread of 0.41 eV. The first polarisation lies along b and the last at 17° from c, 90° apart.", "Up to 9 eV, the mean ε₂, smoothed by 0.1 eV, has peaks of 0.35 at 3.6 eV, 1.1 at 5.1 eV, 1.4 at 6.0 eV and 3.2 at 7.7 eV.", "With the ions held, the mean permittivity is 2.84 in the static limit, for a long-wave index of 1.69 and a birefringence of 0.060. At 589 nm the mean refractive index is 1.71 (1.62 along b, 1.73 at 5° from a and 1.79 nearly perpendicular to the ab plane), with a birefringence of 0.171. That photon's energy lies above the direct gap, so the index there is the real part of a complex one, and can change fast with the wavelength. The mean index rises by 0.0064 from 656 to 486 nm, for an Abbe number of 111.4, which doesn't count, since the crystal absorbs at or near those wavelengths.", "Sunlight (AM1.5G) offers 22.5 mA/cm² above the band gap of 1.70 eV, of which a film 500 nm thick on a mirror, with no reflection at its front, absorbs 17.4. With only the radiative loss of a perfect absorber with that gap, the film's efficiency would be 22.3%.", "The shift exceeds the gap that it corrects, so the strength of the absorption near the edge is uncertain. In a magnet one shift for all transitions is crude, and those within an ion's own shell, which colour many such crystals, are missing. With Tl, spin–orbit coupling could lower the edge by anything from almost nothing to about 1.2 eV, and no value from this spectrum is corrected for that. If p, d or f levels of Tl form a band edge, spin–orbit coupling mixes them, which can brighten a weak or forbidden transition, though not one that parity forbids, and can shrink the spread between polarisations.", "The remaining notes are on the crystal's structure and ground state.", "The crystal's relaxation moved far from the starting structure.", "The crystal's relaxation began in space group R-3m with 18 atoms in the primitive cell, and didn't keep that symmetry.", "The magnetic order is undecided, since the lowest states are too close to rank with confidence.", "Without a U, the gap in r²SCAN of a compound with moments on an open d shell can be several times too narrow."]}, "run_times": {"this_property": ["HSE06 single point with band energies (18 atoms, 3×3×3 k-mesh, bands at 5 k-points, spin-polarised): 1.7 min on 16 vCPUs (Intel Xeon).", "r²SCAN single point with independent-particle optics (18 atoms, 5×5×5 k-mesh, 147 bands, k·p interpolation between the k-points, spin-polarised): 89 s on 16 vCPUs (Intel Xeon).", "r²SCAN single point with independent-particle optics (18 atoms, 5×5×5 k-mesh, 1 k-point for the optics, 27 empty bands, spin-polarised): 66 s on 16 vCPUs (Intel Xeon).", "Together these used 69 vCPU-minutes."]}}